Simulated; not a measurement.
{"subject": "Diffusion of one W adatom on Ru(0001) under 3% of biaxial compression", "series": ["Adatoms on Ru(0001) under 3% of biaxial compression, in which the adatom changes", "W adatoms on Ru(0001), under strain, in which the biaxial strain changes"], "substrate": "The cell has Ru₆₄ and one adatom, in 10.46 × 10.46 Å at 60°, and is 21.9 Å high. It was cut from the hcp crystal (a = 2.697 Å in r²SCAN+rVV10, and r²SCAN+rVV10's c/a of 1.577), with close-packed rows along x, and its lowest 32 atoms are held. The clean slab was relaxed in each semilocal method, also from one random shake, which found nothing lower by over 0.02 eV. No other reconstruction was tried, whatever the real face does.", "method": {"r²SCAN+rVV10": "Plane-wave PAW in the DFT code, with a cutoff of 450 eV (the middle of a smooth one), 3 × 3 k-points centred on Γ, Gaussian smearing of 0.15 eV extrapolated to zero, and a dipole correction. Sites and saddles were run without spin, unless a test of each found a lower magnetic state. Each site and saddle is converged to 0.03 eV/Å on DFT's own forces, and each saddle's DFT curvature along its path is negative or nearly zero, unless a doubt says otherwise. Forces had an SCF tolerance of 1e-6 eV an atom, which is looser than the default. Each energy had the default, and the program's search for lower electronic states.", "PBEsol": "Converged in the same way at its own lattice constant (-0.2%), with a cutoff of 420 eV. Its points began at r²SCAN+rVV10's, and it had no search of its own for other sites or paths.", "RPBE": "Converged in the same way at its own lattice constant (+1.4%), with a cutoff of 420 eV. Its points began at r²SCAN+rVV10's, and it had no search of its own for other sites or paths.", "search": "The learned potential PET-MAD-S v1.6.0 and then PET-OMAD-S v1.0.0, corrected to this case's 13 r²SCAN+rVV10 points, proposed the structures. From 6 unlike places it found 2 sites and traced 2 paths between sites, and 1 exchange with one surface atom, of which DFT followed the lowest if it came within about 0.6 eV of the hops. Every energy here is DFT's, but which sites a saddle joins, and the stability of each point in other directions, rest on that corrected potential. An exchange that DFT didn't follow can still end far below the adatom's lowest site.", "left_out": "The energies have no zero-point or thermal part, and no spin–orbit coupling. The cell is neutral, and the surface has no defects but those named."}, "known_errors": ["No measurement on a strained, capped, alloyed or partly covered metal was compared. Against 87 measured barriers on flat faces, mostly of metals, r²SCAN+rVV10's median error is 26% (0.08 eV), more often too high than too low, which misses our mark of 20%. Between cases that share an adatom or a substrate and differ by over 0.1 eV, it has the right order in 169 of 186 pairs, with a mean error of 47% of the mean difference. The measurements have errors too, and those of different laboratories sometimes differ severalfold. On the 67 that all three have, the median errors are 25% in r²SCAN+rVV10, 26% in PBEsol and 19% in RPBE.", "Against 26 measured adsorption energies of metal atoms, nearly all on metals, r²SCAN+rVV10's median error is 26% (0.53 eV; always guessing the measured median gives 15%), and it binds too strongly in 21. That misses our mark of 10%.", "A harder search from other starts, begun on another potential, was made for 24 random cases of this sort. It changed none of 31 barriers by over 0.03 eV, and 2 more had a value in only one of the searches. Rearranged structures are only met by chance, and it met one over 0.1 eV below the usual search's lowest in 1 of those cases. In one its lowest site was 1.6 eV (20%) higher.", "In 15 random cases on flat metals, two more layers with a finer k-mesh and more vacuum changed barriers by a mean of 0.01 eV (2% of their mean size) and at most 0.03 eV, and adsorption energies by a mean of 0.04 eV (1% or less of their mean size) and at most 0.14 eV. In 1 case the larger cell gave no barrier. In one more the two cells' lowest sites were unlike structures, 2.8 eV apart.", "In 11 random cases on flat metals, a wider cell changed barriers by a mean of 0.01 eV (3% of their mean size) and at most 0.07 eV, and adsorption energies by a mean of 0.04 eV (1% of their mean size) and at most 0.11 eV. In one more the two cells' lowest sites were unlike structures, 1.1 eV apart."], "meanings": "An adsorption energy is from the clean slab and the free atom, and is negative where the atom binds. A barrier for hopping is the highest saddle on the lowest route that was found from the adatom's lowest site to a copy of it, less that site's energy. A structure counts as rearranged, and not as a site, if an atom of the slab has left its place, or if the adatom lies over 2 Å below where it would touch the slab from above (by covalent radii).", "energies_eV": {"barrier for hopping, in the easiest direction": {"r²SCAN+rVV10": 0.634, "PBEsol": 0.619, "RPBE": 0.593}, "adsorption energy": {"r²SCAN+rVV10": -6.537, "PBEsol": -7.354, "RPBE": -6.061}}, "agreement_between_methods": ["The barrier for hopping spans 0.041 eV among these 3 methods, or 7% of their mean size.", "The adsorption energy spans 1.293 eV among these 3 methods, or 19% of their mean size.", "They agree on the sign of each energy that more than one of them gives."], "rates_per_second": {"about": "At 25, 100, 250 and 400 °C, for crossing one copy of that saddle from the site that its barrier counts from, by transition-state theory with no tunnelling or recrossing. Every method takes r²SCAN+rVV10's prefactors, which treat the adatom alone, on a held slab, as a quantum harmonic oscillator. The prefactors haven't been checked against measurements, and an error of 0.1 eV in a barrier changes a rate 49-fold at 25 °C and 5.6-fold at 400 °C.", "hopping, in the easiest direction": {"prefactor": "2.5e12, 2.4e12, 2.4e12, 2.4e12 (from vibrations of 2.8, 2.8 and 6.1 THz at the site, and 3.4 and 6.0 THz across the saddle)", "r²SCAN+rVV10": "4.7e1, 6.7e3, 1.9e6, 4.4e7", "PBEsol": "8.4e1, 1.1e4, 2.7e6, 5.7e7", "RPBE": "2.3e2, 2.4e4, 4.7e6, 8.9e7", "fastest_over_slowest": "4.9, 3.6, 2.5, 2"}}, "routes_in_r²SCAN+rVV10": {"barrier for hopping, in the easiest direction": "Routes of this height span the whole plane. On the corrected potential one of them has 2 moves, of 1.5 and 1.5 Å, and advances by (1.3, -2.3) Å."}, "sites_and_saddles_in_r²SCAN+rVV10": {"lowest site": {"place": "an hcp hollow (above an atom of the second layer)", "nearest_neighbours_A": "3 Ru at 2.33", "height_over_the_clean_slab's_outermost_atom_A": 1.8, "most_displaced_atom_of_the_slab": "Ru, by 0.15 Å", "adatom's_Bader_charge_e": 0.52, "adatom's_Hirshfeld_moment_muB": 0.0, "change_in_the_work_function_eV": -0.84, "atoms_around_the_adatom_A": "W 0.00 0.00 0.00; Ru -1.39 -0.80 -1.69; Ru 0.00 1.60 -1.69; Ru 1.39 -0.80 -1.69; Ru 0.00 -3.03 -1.80; Ru 2.62 1.51 -1.80; Ru -2.62 1.51 -1.80; Ru 0.00 0.00 -3.94"}, "saddle of the hop": {"energy_over_the_lowest_site_eV": 0.634, "place": "0.2 Å from a bridge", "nearest_neighbours_A": "2 Ru at 2.26, 1 Ru at 2.65", "height_over_the_clean_slab's_outermost_atom_A": 1.82, "most_displaced_atom_of_the_slab": "Ru, by 0.16 Å", "adatom's_Bader_charge_e": 0.49, "adatom's_Hirshfeld_moment_muB": 0.0, "change_in_the_work_function_eV": -0.84, "adatom's_rough_share_of_the_motion_along_the_path": 0.9, "atoms_around_the_adatom_A": "W 0.00 0.00 0.00; Ru 1.42 0.18 -1.75; Ru -1.42 0.18 -1.75; Ru 0.00 -2.08 -1.65; Ru 0.00 2.46 -1.73; Ru 2.63 -2.09 -1.80; Ru -2.63 -2.09 -1.80; Ru 2.63 2.47 -1.82; Ru -2.63 2.47 -1.82; Ru 0.00 0.94 -3.95"}, "other site 1": {"energy_over_the_lowest_site_eV": 0.461, "place": "an fcc hollow (above no atom of the second layer)", "nearest_neighbours_A": "3 Ru at 2.33", "height_over_the_clean_slab's_outermost_atom_A": 1.85, "most_displaced_atom_of_the_slab": "Ru, by 0.16 Å", "adatom's_Bader_charge_e": 0.53, "adatom's_Hirshfeld_moment_muB": 0.0, "change_in_the_work_function_eV": -0.83, "atoms_around_the_adatom_A": "W 0.00 0.00 0.00; Ru -1.37 0.79 -1.71; Ru 1.37 0.79 -1.71; Ru 0.00 -1.58 -1.71; Ru 0.00 3.03 -1.83; Ru -2.63 -1.52 -1.83; Ru 2.63 -1.52 -1.83"}}, "clean_surface": {"work_function_eV": {"r²SCAN+rVV10": 5.3, "PBEsol": 5.3, "RPBE": 4.97}, "top_layer's_d_band_centre_from_the_Fermi_level_eV": {"r²SCAN+rVV10": {"Ru": -1.7}}}, "free_atom": {"moment_muB": {"r²SCAN+rVV10": 6.0, "PBEsol": 6.0, "RPBE": 6.0}, "note": "Each is that method's lowest state, while the real atom has 4 unpaired electrons (by ASE's table)."}, "run_times": ["r²SCAN+rVV10 relaxation of a bulk metal in the DFT code (2 atoms): 12 s on 8 vCPUs (AMD EPYC).", "r²SCAN+rVV10 relaxation of a clean slab (64 atoms): 314 s on 16 vCPUs (AMD EPYC).", "search for sites and paths on the learned potential PET-MAD-S v1.6.0 (65 atoms): 232 s on 8 vCPUs (AMD EPYC).", "r²SCAN+rVV10 single points that steer the search in the DFT code, 2 runs (65 atoms): 226 to 246 s each on 16 vCPUs (Intel Xeon, Intel Xeon 6975P-C).", "search for sites and paths on the learned potential PET-OMAD-S v1.0.0, corrected to the DFT points so far, 3 runs (65 atoms): 65 to 146 s each on 8 vCPUs (AMD EPYC).", "r²SCAN+rVV10 points that settle a minimum, and its search for lower states, in the DFT code, 2 runs (65 atoms): 409 to 572 s each on 16 vCPUs (AMD EPYC, Intel Xeon).", "r²SCAN+rVV10 points that settle a saddle, and its search for lower states, in the DFT code (65 atoms): 484 s on 16 vCPUs (AMD EPYC).", "r²SCAN+rVV10 single point of a clean slab, with the search for lower states, in the DFT code (64 atoms): 406 s on 16 vCPUs (AMD EPYC).", "r²SCAN+rVV10 states of a free atom in the DFT code (1 atoms): 31 s on 8 vCPUs (AMD EPYC).", "r²SCAN+rVV10 single points for the adatom's vibrations in the DFT code, 2 runs (65 atoms): 274 to 373 s each on 16 vCPUs (Intel Xeon).", "PBEsol relaxation of a bulk metal in the DFT code (2 atoms): 8 s on 8 vCPUs (AMD EPYC).", "PBEsol relaxation of a clean slab, 2 runs (64 atoms): 22 to 298 s each on 16 vCPUs (AMD EPYC).", "PBEsol single point of a clean slab, with the search for lower states, in the DFT code (64 atoms): 291 s on 16 vCPUs (AMD EPYC).", "PBEsol states of a free atom in the DFT code (1 atoms): 13 s on 8 vCPUs (AMD EPYC).", "PBEsol points that settle a minimum, and its search for lower states, in the DFT code (65 atoms): 199 s on 16 vCPUs (AMD EPYC).", "PBEsol points that settle a saddle, and its search for lower states, in the DFT code (65 atoms): 299 s on 16 vCPUs (Intel Xeon 6975P-C).", "RPBE relaxation of a bulk metal in the DFT code (2 atoms): 8 s on 8 vCPUs (AMD EPYC).", "RPBE relaxation of a clean slab, 2 runs (64 atoms): 23 to 290 s each on 16 vCPUs (AMD EPYC).", "RPBE single point of a clean slab, with the search for lower states, in the DFT code (64 atoms): 247 s on 16 vCPUs (AMD EPYC).", "RPBE states of a free atom in the DFT code (1 atoms): 13 s on 8 vCPUs (AMD EPYC).", "RPBE points that settle a minimum, and its search for lower states, in the DFT code (65 atoms): 290 s on 16 vCPUs (AMD EPYC 9755).", "RPBE points that settle a saddle, and its search for lower states, in the DFT code (65 atoms): 345 s on 16 vCPUs (Intel Xeon 6975P-C)."]}